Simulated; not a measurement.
{"formula": "PrFeGe3", "space_group": "I4mm", "property": "surface energy and work function", "of": {"face": "(1 0 1)", "terminations": ["half a plane of Pr, with Ge at 0.96 Å beneath it as cut", "half a plane of Pr, with Ge at 1.03 Å beneath it as cut"]}, "method": {"name": "r²SCAN on a slab", "program": "our DFT code", "known_error": "In our r²SCAN tests on four faces of Fe and Ni, work functions were 0.25 to 1.0 eV too low, and Fe's mean surface energy matched measurement; other magnets' are untested."}, "notes": ["The slab was started in the crystal's magnetic order, and no other was tried at the face.", "The surface stress is rough: in our test on one face of a metal, it went from 0.8 to 1.9 N/m with the mesh and the thickness.", "The moments are sizes, for each element's outermost atoms, however deep those lie. Each is within a sphere whose radius is about 0.4 of its atom's shortest bond, so a change in that bond at the face changes the value by that alone.", "The cut leaves half of one plane on each side, and a face that ends in a whole plane can have very different values.", "The cut breaks 25.4 Pr–Ge (3.15 to 3.36 Å), 10.6 Pr–Fe (3.27 to 3.52 Å), 4.2 Fe–Ge (2.35 Å) and 4.2 Ge–Ge (2.82 Å) bonds per nm², for the two new faces together.", "The slab's two sides differ, so its energy and stress are their means, and any pair of numbers is in the order of the terminations.", "The slab is bare and stoichiometric. A learned potential (PET-OMat) chose its cut and starting positions, from which r²SCAN relaxed it, with its middle held. A reconstruction may have been missed, and no other thickness was tried.", "The remaining notes are on the crystal's structure and ground state.", "Pr is calculated as trivalent, with its 4f electrons held in the core, so their moment and levels are left out. Its PAW file is pslibrary's, regenerated with an added f projector that was set by agreement with VASP.", "r²SCAN puts the magnetic metals Cr, Fe and Co too low in energy beside many of their compounds, so one that has been made can seem unstable, most of all where that element is among its competing phases.", "r²SCAN can give a metal moments that are too large, or that the real one lacks, and can choose the wrong order."], "caution": "The crystal's structure or ground state is in some doubt; see the notes after the results.", "values": {"mean_surface_energy_J_per_m2": 1.14, "work_function_eV": [3.07, 3.13], "mean_tensile_surface_stress_averaged_over_directions_N_per_m": 1.4, "outer_atoms_move_out_from_slab_middle_A": [{"Pr": -0.3}, {"Pr": -0.45}], "moment_within_spheres_of_topmost_atoms_μB": [{"Fe": {"least": 2.16, "greatest": 2.49}}, {"Fe": 1.73}], "their_moment_within_spheres_in_the_crystal_μB": [{"Fe": 1.55}, {"Fe": 1.55}]}, "structure": {"cell": {"a": 4.368, "c": 9.894}, "sites": [["Pr", "2a", 0, 0, 0], ["Fe", "2a", 0, 0, 0.3301], ["Ge", "2a", 0, 0, 0.5616], ["Ge", "4b", 0, 0.5, 0.2413]], "relaxed_in": "r²SCAN", "starting_structure": "a calculated one from the Materials Project", "slab": {"atoms": 30, "thickness_A": 12.0, "surface_cell": {"a": 5.83, "b": 8.5, "gamma": 107.5}}}, "ground_state": {"method": "r²SCAN", "program": "our DFT code", "energy_above_hull_meV_per_atom": 56, "magnetic_order_without_4f_moments": "ferromagnetic"}, "notes_on_the_results": {"notes": ["Another cut of this face gives 1.14 J/m², as the mean of its two sides.", "The remaining notes are on the crystal's structure and ground state.", "Learned potentials relaxed some other structures of this formula and put them higher, and DFT didn't calculate them, so one may still be lower."]}, "run_times": {"this_property": ["The learned potential PET-OMat, first guess at the structure, which DFT may not use (5 atoms): 8 s on 4 vCPUs (Intel Xeon).", "The learned potential PET-OMat, screening and relaxations of candidate slabs, 4 runs (at most 96 atoms): from 28 s (1 face) to 2.3 min (12 faces) on 16 vCPUs, summing to 4.1 min.", "Our DFT code, r²SCAN relaxation in a fixed cell, 5 runs (spin-polarised, cell with vacuum): from 36 s (15 atoms, 81 k-points, 5 steps) to 3.7 min (30 atoms, 35 k-points, 7 steps) on 16 vCPUs (AMD EPYC), summing to 9.4 min.", "Our DFT code, r²SCAN single point, 7 runs (spin-polarised): from 36 s (15 atoms, 169 k-points, cell with vacuum) to 4.3 min (30 atoms, 70 k-points, cell with vacuum) on 16 vCPUs (AMD EPYC), summing to 13 min.", "Our DFT code, r²SCAN single point (5 atoms, 2,100 k-points, spin-polarised): 2.2 min on 4 vCPUs (AMD EPYC).", "Our DFT code, r²SCAN single point (5 atoms, 2,366 k-points, spin-polarised): 2.7 min on 4 vCPUs (Intel Xeon 6975P-C).", "Our DFT code, r²SCAN single point (10 atoms, 1,190 k-points, spin-polarised): 9 s on one H100 GPU.", "Together these used 7.5 vCPU-hours and 9 s of an H100.", "These runs were for 5 cuts of its faces together."]}}